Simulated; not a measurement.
{"formula": "Fe5IrPt2", "space_group": "I4/mmm", "property": "magnetocrystalline anisotropy and orbital moments", "method": {"name": "r²SCAN with spin–orbit coupling, in the projected form, by second variation, summed by tetrahedra, without the spins' canting", "program": "dft", "known_error": "On 20 ferromagnetic metals in our tests, given their measured structures and orders, it had the measured easy direction for 16 and the anisotropy constant within a factor of two for 10, but another order can reverse its sign. r²SCAN has no unique form for spins that can tilt. On 60 random magnets with small cells, in the DFT code but with smearing, older PAW data and coarser k-meshes, the spin–orbit part in its multicollinear form, which we trust less, differed from the projected form's by a median of 21%, and had the other sign for 6."}, "notes": ["The anisotropy field is 2K/M, the magnetic hardness is √(K/μ₀M²), and the bound on the energy product is for a coercivity as large as that field.", "With so heavy an element, second variation can be a third off a self-consistent result.", "The anisotropy is for 0 K, and includes the dipolar energy. We haven't tested the orbital moments against measurements.", "An element's sites are numbered as they come in the structure.", "The remaining notes are on the crystal's structure and ground state.", "r²SCAN puts the magnetic metals Cr, Fe and Co too low in energy beside many of their compounds, so one that has been made can seem unstable, most of all where that element is among its competing phases.", "The magnetic orders were compared without spin–orbit coupling, which is strong on Ir, and can change which is lowest.", "r²SCAN can give a metal moments that are too large, or that the real one lacks, and can choose the wrong order."], "structure": {"cell": {"a": 5.665, "c": 6.721}, "sites": [["Fe", "2a", 0, 0, 0], ["Fe", "8f", 0.25, 0.25, 0.25], ["Ir", "2b", 0, 0, 0.5], ["Pt", "4c", 0, 0.5, 0]], "relaxed_in": "r²SCAN", "starting_structure": "a calculated one from the Alexandria database"}, "values": {"anisotropy_constant_MJ_per_m3": 11.0, "anisotropy_energy_meV_per_magnetic_atom": 1.5, "easy_axis": "c", "direction_is_clear_of_the_k_point_error": true, "anisotropy_field_T": 15, "magnetic_hardness_parameter": 1.99, "bound_on_the_energy_product_kJ_per_m3": 691, "spin_magnetisation_T": 1.86, "orbital_moments_μB": {"spins along c": {"Fe1": 0.075, "Fe2": 0.096, "Ir": 0.095, "Pt": 0.122}, "spins along a": {"Fe1": 0.063, "Fe2": 0.082, "Ir": 0.113, "Pt": 0.103}}}, "ground_state": {"method": "r²SCAN", "program": "dft", "energy_above_hull_meV_per_atom": 54, "magnetic_order": "ferromagnetic"}, "notes_on_the_results": {"notes": ["Spin–orbit coupling is added to the collinear state by second variation. In r²SCAN the spin moments within atomic spheres are Fe1 3.03, Fe2 3.25, Ir 0.85, Pt 0.46 μB. The magnetic atoms are taken to be those of Fe1 and Fe2.", "The easy axis is c. Spins at right angles to it, along a, cost 1.47 meV per magnetic atom more, so K = 10.95 MJ/m³, to within about 0.44 from the k-points and how they are summed.", "In meV per magnetic atom, the energy along a less that along c is made of +1.36 from spin–orbit coupling in second variation with smearing, +0.12 from removing the smearing and −0.01 from the dipolar fields between the atoms (without a sample's shape). Half the change in each element's spin–orbit energy is Fe +0.05, Ir +1.01, Pt +0.10. That splits what two elements cause together equally between them, and would add up to the first part if second order were exact.", "Orbital moments are means over a site's atoms, projected on orthogonalised (Löwdin) atomic orbitals, in second variation, and positive where parallel to the atom's spin.", "The dipolar part is summed over the spin density of the run without spin–orbit coupling. It leaves out each atom's field on itself, taking an atom to be all the points that lie nearest to it.", "In its projected form, r²SCAN sees the spin density only along the direction that is being tested, so a tilt of the spins away from that direction has no exchange field. Symmetry lets the spins cant when they lie along some of these directions. The projected form leaves out the energy of that canting, which can exceed the whole anisotropy, and reverse its sign.", "The finest k-mesh has 2,744 points. The directions' energies are summed on it by tetrahedra, which have no smearing but converge more slowly with the k-mesh. The density, the spin and orbital moments and the elements' shares have a Gaussian smearing of 0.1 eV. The PAW data and the cutoff, of 627 eV, are the defaults of the DFT code."]}, "run_times": {"this_property": ["r²SCAN single point (8 atoms, 7×7×7 k-mesh, spin-polarised): 28 s on 4 vCPUs (Intel Xeon).", "NumPy and SciPy, dipolar sum over the spin density: 6 s on 4 vCPUs (Intel Xeon).", "r²SCAN single point with force-theorem magnetic anisotropy, continued from the converged state (8 atoms, 7×7×7 k-mesh, 14×14×14 k-mesh for the non-self-consistent bands, spin-polarised): 5.1 min on 4 vCPUs (Intel Xeon).", "Together these used 23 vCPU-minutes."]}}